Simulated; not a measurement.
{"formula": "Al2IrO6", "space_group": "P4_2/mnm", "property": "surface energy and work function", "of": {"face": "(0 0 1)", "termination": "AlO2, with IrO2 at 1.49 Å beneath it as cut"}, "method": {"name": "r²SCAN on a slab", "program": "dft", "known_error": "In our r²SCAN tests on four faces of Fe and Ni, work functions were 0.25 to 1.0 eV too low, and Fe's mean surface energy matched measurement; other magnets' are untested."}, "notes": ["Those differ slightly, which adds to the error of any difference between the runs, and can by itself fail a check.", "The slab was started in the crystal's magnetic order, and no other was tried at the face.", "The surface stress is rough: in our test on one face of a metal, it went from 0.8 to 1.9 N/m with the mesh and the thickness.", "The moments are sizes, for each element's outermost atoms, however deep those lie. Each is within a sphere whose radius is about 0.4 of its atom's shortest bond, so a change in that bond at the face changes the value by that alone.", "The cut breaks 20.7 Al–O (1.89 Å) bonds per nm², for the two new faces together.", "The slab is bare and stoichiometric. A learned potential (PET-OMat) chose its cut and starting positions, from which r²SCAN relaxed it. A reconstruction may have been missed, and no other thickness was tried.", "The values leave out spin–orbit coupling.", "The remaining notes are on the crystal's structure and ground state.", "Without a U, r²SCAN can turn an insulating oxide or halide with moments into a metal.", "The magnetic orders were compared without spin–orbit coupling, which is strong on Ir, and can change which is lowest.", "r²SCAN can give a metal moments that are too large, or that the real one lacks, and can choose the wrong order."], "values": {"surface_energy_J_per_m2": 2.08, "work_function_eV": 5.57, "tensile_surface_stress_averaged_over_directions_N_per_m": -1.8, "outer_atoms_move_out_from_slab_middle_A": {"Al": -0.33, "O": -0.05}, "moment_within_spheres_of_topmost_atoms_μB": {"Ir": 0.98}, "their_moment_within_spheres_in_the_crystal_μB": {"Ir": 0.34}}, "structure": {"cell": {"a": 4.398, "c": 8.813}, "sites": [["Al", "4e", 0, 0, 0.332], ["Ir", "2a", 0, 0, 0], ["O", "4f", 0.3031, 0.3031, 0], ["O", "8j", 0.301, 0.301, 0.3299]], "relaxed_in": "r²SCAN", "starting_structure": "a calculated one from the Alexandria database", "slab": {"atoms": 72, "thickness_A": 17.6, "surface_cell": {"a": 6.22, "b": 6.22, "gamma": 90.0}}}, "ground_state": {"method": "r²SCAN", "program": "dft", "energy_above_hull_meV_per_atom": 42, "magnetic_order": "antiferromagnetic"}, "run_times": {"this_property": ["The learned potential PET-OMat, first guess at the structure, which DFT may not use (36 atoms): 10 s on 4 vCPUs (Intel Xeon).", "The learned potential PET-OMat, screening and relaxations of candidate slabs, 5 runs: from 11 s (at most 96 atoms) to 15 min (at most 200 atoms, 8 faces) on 16 vCPUs, summing to 21 min.", "r²SCAN relaxation in a fixed cell (72 atoms, 30 k-points, spin-polarised, cell with vacuum, 8 steps): 9 s on one H100 GPU.", "r²SCAN relaxation in a fixed cell, 3 runs (spin-polarised, cell with vacuum): from 94 s (72 atoms, 36 k-points, 5 steps) to 9.5 min (108 atoms, 25 k-points, 8 steps) on 16 vCPUs (AMD EPYC), summing to 15 min.", "r²SCAN single point, 7 runs (spin-polarised): from 40 s (36 atoms, 648 k-points) to 7.9 min (108 atoms, 49 k-points, cell with vacuum) on 16 vCPUs (AMD EPYC), summing to 23 min.", "r²SCAN single point with band energies, 2 runs (bands at 16 k-points, spin-polarised, cell with vacuum): 1.7 min (72 atoms, 81 k-points) and 8.0 min (108 atoms, 49 k-points) on 16 vCPUs (AMD EPYC).", "r²SCAN single point with band energies (108 atoms, 49 k-points, bands at 16 k-points, spin-polarised, cell with vacuum): 90 min on 16 vCPUs (AMD EPYC).", "Together these used 42 vCPU-hours and 9 s of an H100.", "These runs were for 4 cuts of its faces together."]}}